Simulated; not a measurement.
{"formula": "Sr3Al2P4", "space_group": "C2/c", "property": "elastic stiffness", "method": {"name": "r²SCAN, from the stresses under strains of about 1% with the atoms relaxed, at 0 K", "program": "dft", "known_error": "In our tests of r²SCAN on semiconductors and insulators without moments, the bulk modulus was typically 6% from the measured one (167 crystals), and the shear modulus 4%, mostly too high (57)."}, "notes": ["The constants are the independent ones, in Voigt's notation, with x along a and y in the plane of a and b.", "The first three moduli are a polycrystal's, as Hill's means of Reuss's and Voigt's bounds, and they give the sound speeds and the Debye temperature. The hydrostatic bulk modulus is a single crystal's, in the limit of zero pressure. The minimum conductivity is Cahill's estimate of what vibrations alone would carry in the same solid fully disordered, at high temperature, and isn't the crystal's.", "An elastically stable crystal can still have unstable vibrations.", "The remaining notes are on the crystal's structure and ground state.", "The gap in r²SCAN is typically 20 to 30% too narrow, by our tests."], "caution": "The crystal's structure or ground state is in some doubt; see the notes after the results.", "structure": {"cell": {"a": 13.199, "b": 10.184, "c": 6.682, "beta": 91.21}, "sites": [["Sr", "4e", 0, 0.0983, 0.25], ["Sr", "8f", 0.1226, 0.3692, 0.5427], ["Al", "8f", 0.2051, 0.1231, 0.9197], ["P", "8f", 0.1186, 0.3225, 0.0237], ["P", "8f", 0.1608, 0.0789, 0.5789]], "relaxed_in": "r²SCAN", "starting_structure": "a calculated one from the Materials Project"}, "values": {"bulk_modulus_GPa": 55.7, "shear_modulus_GPa": 33.1, "young_modulus_GPa": 83.0, "poisson_ratio": 0.25, "elastically_stable": true, "elastic_constants_GPa": {"C11": 104, "C12": 26.5, "C13": 36.8, "C22": 129, "C23": 29.4, "C33": 87.7, "C44": 31.7, "C55": 29.4, "C66": 37.5, "C15": -7.5, "C25": 0.1, "C35": 13.2, "C46": 2.7}, "density_g_per_cm3": 3.26, "hydrostatic_bulk_modulus_GPa": 55.2, "bulk_modulus_bounds_GPa": [55.2, 56.2], "shear_modulus_bounds_GPa": [31.4, 34.9], "universal_anisotropy_index": 0.58, "bulk_over_shear_modulus": 1.68, "young_moduli_along_x_y_z_GPa": [80.9, 117, 63.0], "linear_compressibilities_along_x_y_z_per_TPa": [5.48, 4.86, 7.8], "longitudinal_sound_speed_km_per_s": 5.53, "transverse_sound_speed_km_per_s": 3.19, "mean_sound_speed_km_per_s": 3.54, "debye_temperature_K": 361, "minimum_lattice_thermal_conductivity_W_per_m_K": 0.78}, "ground_state": {"method": "r²SCAN", "program": "dft", "energy_above_hull_meV_per_atom": 0, "magnetic_order": "none"}, "notes_on_the_results": {"notes": ["The remaining notes are on the crystal's structure and ground state.", "Learned potentials relaxed some other structures of this formula and put them higher, and DFT didn't calculate them, so one may still be lower."]}, "run_times": {"this_property": ["r²SCAN relaxation in a fixed cell for the elastic constants, 9 runs (18 atoms, 48 k-points): from 11 s (3 steps) to 17 s (5 steps) on 16 vCPUs (AMD EPYC), summing to 2.2 min."]}}